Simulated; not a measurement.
{"formula": "Zn2SeS", "space_group": "R3m", "property": "point defect", "of": {"defect": "S on Se's site"}, "method": {"name": "HSE06 supercell at one k-point, with the atoms held where r²SCAN left them after a search in PBEsol, and corrected for its size", "program": "VASP 6.6.1, with our DFT code for the band gap and the permittivities, and pydefect 0.10.1 for the correction", "known_error": "This sort of defect wasn't checked systematically, but donors' levels deeper than 0.1 eV were 0.3 eV from measured ones on average, and anion vacancies' 0.5 eV."}, "notes": ["Charges from +2 to −2 were calculated, in a supercell of 48 atoms whose images lie 10.3 Å apart. There, at one mean-value k-point, away from Γ, VASP relaxed 15 defect structures with PBEsol, and then, with r²SCAN, the best at each charge that the defect held. A relaxation stops, often at its first step in the second functional, once it is predicted to gain under 4 meV more in the first or 8 meV in the second, and that gain is counted. One that runs out of steps may have up to 50 meV left. The size correction (after Kumagai and Oba) uses a static permittivity of 9.0 to 9.1 by axis.", "VASP then ran HSE06 on one of the defect's structures and on the perfect cell, with the atoms held. Those are the states that were stable in r²SCAN or might become so, and the hybrid hasn't tested any other charge. The valence-band top is the perfect cell's highest level, moved by r²SCAN's step from its k-point to the true top, and the gap of 2.6 eV is HSE06's by our DFT code.", "An electron that might trap itself beside it wasn't sought. Only the nearest neighbours are listed, so longer bonds may be left out.", "The remaining notes are on the crystal's structure and ground state.", "The gap in r²SCAN is typically 20 to 30% too narrow, by our tests."], "caution": "Some of these results are doubtful; see the notes after them.", "structure": {"cell": {"a": 3.908, "c": 19.163}, "sites": [["Zn", "3a", 0, 0, 0], ["Zn", "3a", 0, 0, 0.4926], ["Se", "3a", 0, 0, 0.6207], ["S", "3a", 0, 0, 0.1216]], "relaxed_in": "r²SCAN", "starting_structure": "a calculated one from the Materials Project"}, "values": {"host_band_gap_eV": 2.61, "stable_charges": [0], "transition_levels": []}, "ground_state": {"method": "r²SCAN", "program": "our DFT code", "energy_above_hull_meV_per_atom": 13, "magnetic_order": "none"}, "notes_on_the_results": {"notes": ["The defect is neutral at every Fermi level, with no level found in the gap. No positive state was found to be stable in the gap. No negative state was found to be stable in the gap.", "Counting from the valence-band top, the study from r²SCAN's energies, in the same gap, has no level in the gap.", "At a charge of 0, it has 4 Zn at 2.33 to 2.37 Å, where Se had 4 Zn at 2.42 to 2.45 Å.", "HSE06 often makes so wide a gap too narrow, by a few tenths of an eV or, in the widest, by over 2 eV, so levels may lie further from one edge or both than is given, and one just inside the true gap may be missed.", "Another form of this crystal is 3 meV per atom lower, so this one may be unstable to a distortion that this supercell can't hold."]}, "run_times": {"this_property": ["Our DFT code, r²SCAN single point (4 atoms, 108 k-points): 5 s on 4 vCPUs (AMD EPYC).", "Our DFT code, HSE06 single point (4 atoms, 108 k-points): 12 s on 16 vCPUs (AMD EPYC).", "Our DFT code, r²SCAN single point with band energies (4 atoms, 256 k-points, bands at 4 k-points): 6 s on 4 vCPUs (AMD EPYC).", "Our DFT code, r²SCAN DFPT Γ-point phonons, permittivity and Born charges with their ground state (4 atoms, 196 k-points, further k-points of its own for the field's response): 41 s on 4 vCPUs (AMD EPYC).", "pydefect, finite-size charge corrections, 14 runs: 2 to 4 s each on 4 vCPUs (AMD EPYC), summing to 34 s.", "Its runs, timed or not, include those on the perfect crystal, and the semilocal search for the defect's structures."]}}